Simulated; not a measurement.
{"formula": "SrMo3O6(PO4)2", "space_group": "P2_1/m", "property": "surface energy and band edges", "of": {"face": "(0 0 1)", "termination": "O, with O at 0.65 Å and O at 0.99 Å beneath it as cut"}, "method": {"name": "r²SCAN+U (U = 2.7 eV on Mo) on a slab", "program": "dft", "known_error": "Magnets with a gap are untested, and on ten faces of other crystals ionisation energies were on average 0.8 eV too low in r²SCAN and 0.4 eV off in HSE06, and up to 1.7 and 1.1 too low. No slab in those tests had a U."}, "notes": ["Those differ slightly, which adds to the error of any difference between the runs, and can by itself fail a check.", "The slab was started in the crystal's magnetic order, and no other was tried at the face.", "The moments are sizes, for each element's outermost atoms, however deep those lie. Each is within a sphere whose radius is about 0.4 of its atom's shortest bond, so a change in that bond at the face changes the value by that alone.", "The cut breaks 3.7 Mo–O (2.01 Å) and 3.7 Sr–O (2.60 Å) bonds per nm², for the two new faces together.", "In the slab's middle, the orbitals that have a U started from the crystal's own filling. Near its faces they went on from a thinner slab's, which had started from that too. The free atoms were slightly shaken. The outer ions' other fillings weren't searched, and one may lie lower.", "The slab is bare and stoichiometric. A learned potential (PET-OMat) chose its cut and starting positions, from which r²SCAN+U relaxed it, with its middle held. A reconstruction may have been missed.", "The remaining notes are on the crystal's structure and ground state.", "The gap in r²SCAN+U may be too narrow, but a U on Mo or W can also open a gap in a crystal that is really a metal.", "r²SCAN+U can choose the wrong magnetic order, or give one to a crystal that really has none.", "A U can give moments to a compound with one d electron that really has none, as it does the metal SrVO₃, and VO₂, whose ions really pair."], "caution": "The crystal's structure or ground state is in some doubt; see the notes after the results.", "structure": {"cell": {"a": 8.36, "b": 6.441, "c": 10.668, "beta": 112.74}, "sites": [["Sr", "2e", 0.0111, 0.25, 0.2471], ["Mo", "2e", 0.3352, 0.25, 0.8766], ["Mo", "2e", 0.748, 0.25, 0.5126], ["Mo", "2e", 0.7613, 0.25, 0.8337], ["P", "2e", 0.3431, 0.25, 0.5612], ["P", "2e", 0.3785, 0.25, 0.1998], ["O", "2e", 0.2742, 0.25, 0.6739], ["O", "2e", 0.4377, 0.25, 0.0805], ["O", "2e", 0.5349, 0.25, 0.3331], ["O", "2e", 0.5412, 0.25, 0.6149], ["O", "2e", 0.5589, 0.25, 0.8848], ["O", "2e", 0.8717, 0.25, 0.7029], ["O", "2e", 0.8944, 0.25, 0.4392], ["O", "2e", 0.9289, 0.25, 0.9854], ["O", "4f", 0.2154, 0.0269, 0.861], ["O", "4f", 0.2594, 0.0637, 0.1921], ["O", "4f", 0.2648, 0.0633, 0.4664]], "relaxed_in": "r²SCAN+U (U = 2.7 eV on Mo)", "starting_structure": "a measured one from the Crystallography Open Database", "slab": {"atoms": 120, "thickness_A": 29.5, "surface_cell": {"a": 6.44, "b": 8.36, "gamma": 90.0}}}, "values": {"surface_energy_J_per_m2": 0.56, "ionisation_energy_eV": 6.9, "electron_affinity_eV": 4.97, "gap_at_face_eV": 1.93, "tensile_surface_stress_averaged_over_directions_N_per_m": 1.2, "outer_atoms_move_out_from_slab_middle_A": {"O": 0.05}, "moment_within_spheres_of_topmost_atoms_μB": {"Mo": 0.01}, "their_moment_within_spheres_in_the_crystal_μB": {"Mo": 0.0}}, "ground_state": {"method": "r²SCAN+U", "program": "dft", "energy_above_hull_meV_per_atom": 1, "magnetic_order": "ferrimagnetic"}, "notes_on_the_results": {"notes": ["A calculation of the band edges in HSE06 failed.", "The remaining notes are on the crystal's structure and ground state.", "Its opposed Mo moments are equal, as in an antiferromagnet, and it counts as ferrimagnetic only because no symmetry relates their sites.", "A U works against bonds between atoms of Mo or W, and favours moments in their place. In this crystal, atoms of Mo or W have moments, and their polyhedra share edges or faces. Not all such neighbours really bond. But if these do, their moments, their couplings and the gap may be false, and a form with shorter bonds may be more stable. An oxide may also seem much more stable than it is: of 36 with such moments, the U lowered the energy above the hull in 28, and by over 100 meV per atom in 11."]}, "run_times": {"this_property": ["The learned potential PET-OMat, first guess at the structure, which DFT may not use (40 atoms): 12 s on 4 vCPUs (Intel Xeon).", "The learned potential PET-OMat, screening and relaxations of candidate slabs, 4 runs: from 2.3 min (at most 96 atoms, 1 face) to 9.8 min (at most 200 atoms, 5 faces) on 16 vCPUs, summing to 25 min.", "r²SCAN+U relaxation in a fixed cell, 9 runs (spin-polarised): from 85 s (40 atoms, 36 k-points, 7 steps) to 9.6 min (120 atoms, 6 k-points, cell with vacuum, 8 steps) on 16 vCPUs, summing to 42 min.", "r²SCAN+U single point, 13 runs (spin-polarised): from 22 s (40 atoms, 36 k-points) to 6.5 min (120 atoms, 15 k-points, cell with vacuum) on 16 vCPUs, summing to 25 min.", "r²SCAN+U single point with band energies, 4 runs (spin-polarised): from 16 s (40 atoms, 18 k-points, bands at 1 k-point) to 15 min (120 atoms, 15 k-points, bands at 17 k-points, cell with vacuum) on 16 vCPUs (Intel Xeon), summing to 38 min.", "HSE06 single point with band energies (40 atoms, 18 k-points, bands at 1 k-point, spin-polarised): 67 s on 32 vCPUs (AMD EPYC).", "PBEsol+U single point, 2 runs (40 atoms, 9 k-points, spin-polarised): 18 to 19 s each on 4 vCPUs (AMD EPYC).", "PBEsol+U search for the lowest filling of the orbitals (40 atoms, 9 k-points, spin-polarised, light settings): 1.7 min on 4 vCPUs (AMD EPYC).", "HSE06 single point with band energies (40 atoms, 18 k-points, bands at 1 k-point, spin-polarised): 4.4 min on 32 vCPUs (AMD EPYC).", "HSE06 single point, 2 runs (80 atoms, spin-polarised, cell with vacuum): 51 min (6 k-points) and 88 min (4 k-points) on 32 vCPUs.", "HSE06 single point, unfinished (80 atoms, 4 k-points, spin-polarised, cell with vacuum): 15 h on 16 vCPUs (Intel Xeon).", "Together these used 351 vCPU-hours.", "These runs were for 3 cuts of its faces together."]}}